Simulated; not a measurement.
{"fragment": "CNH2", "formula": "CH2N", "face": "TiSi(210)", "about": "Part of a network of reactions for the thermal atomic layer deposition of TiSi on itself. The slab was cut from the crystal at rev-vdW-DF2's lattice (a = 6.520, b = 3.632, c = 4.994 Å), and is 8.2 Å thick, with its lowest 56% of atoms held and Si outermost. In rev-vdW-DF2 it had the lowest surface energy of 38 endings of 9 low-index faces that aren't polar, each in its smallest cell, at chemical potentials midway between those of the film's equilibria with its two neighbouring solids. In rev-vdW-DF2's tests of this slab with Cl, CO and an adatom, a finer k-mesh than the energies' moved an energy of adsorption by up to 0.005 eV (0.3%), a wider cell (where the site was the same) by 0.006 eV (0.4%), and more held layers by 0.03 eV (1.6%), where the percentages are of those energies' mean size.", "method": "Plane-wave PAW DFT. rev-vdW-DF2 made the structures and vibrations, from starts that learned potentials proposed, and r²SCAN+rVV10, optB88-vdW and RPBE are single points on those structures. optB88-vdW is close kin to rev-vdW-DF2, so their agreement shows little, and RPBE has no dispersion, so it binds large fragments too weakly. A star marks what is adsorbed. Each fragment is alone in its cell on a clean face, where a film that grows is crowded and rough. Energies are electronic, with no zero-point energy unless they say so. The slab is Ti32Si32, with its lowest 36 atoms held, in a cell of 0.97 nm² by 25 Å, with a dipole correction. Its k-mesh is 2×2 shifted for structures and 3×3 shifted for energies, which are extrapolated from a Gaussian smearing of 0.2 eV. Each energy had a search for lower electronic states. rev-vdW-DF2's also tested for a magnet, and the other methods have spin only where it found one. Free molecules and solids were relaxed in rev-vdW-DF2 too, in cells and meshes of their own, and each method has one cutoff for them and the slab. Atoms count as bonded within 1.22 times the sum of their covalent radii plus 0.1 Å, and hollows of different stacking aren't told apart. Wavenumbers are with the slab held still, so by the reduced mass the stretch of a bond to one of its atoms is too low, by up to about half where that atom is much the lighter.", "search": "The learned potential PET-MAD relaxed 40 starts, which were made by docking it at random sites. It then tried 16 changes to the lowest. Another learned potential relaxed 96 more starts. DFT relaxed 3 of the proposed structures.", "known_errors": ["Against 9 binding energies of H, O and small molecules on Ru, Rh and Ir, derived from measurements, the mean absolute error was 0.33 eV (29% of the mean size) in rev-vdW-DF2, 0.49 (43%) in r²SCAN+rVV10, 0.33 (29%) in optB88-vdW and 0.29 (25%) in RPBE. In rev-vdW-DF2, all of them were too strong. RPBE's error is mostly that of NH₃ and two alkanes, which it binds too weakly or not at all. In rev-vdW-DF2, 7 differences between them of over 0.2 eV (0.61 on average) were 25% off, and 100% had the right sign. So rev-vdW-DF2 missed our pass mark (0.2 eV and 25%, with differences under 50% off and 85% right in sign). Trends between faces are barely tested. No measured case had a halogen, a precursor or a large ligand, or was on Mo or a compound.", "A random 75 early fragments were searched again, about three times as hard and from another seed. In rev-vdW-DF2 that found a state over 0.1 eV lower (3% of a mean formation energy) in 6 of them, by at most 0.8 eV. The larger ones among them had had about 50 to 65 starts on PET-MAD, where later ones have 112."], "first_starts_that_became_something_else_on_PET-MAD": {"CNH* + H*": 1}, "formation_energy_eV": {"reaction": "CH4(g) + NH3(g) → CNH2* + 2.5 H2(g)", "rev-vdW-DF2": 1.22, "r²SCAN+rVV10": 1.43, "optB88-vdW": 1.22, "RPBE": 2.04, "range": "0.82 eV, 55% of their mean size (0.21 eV without RPBE)", "signs": "agree"}, "in_rev-vdW-DF2": {"bonded": "C to 1 Si and 2 Ti; N to 1 Ti", "bonds_to_the_slab_Å": {"C1–Si(s)": [1.89], "C1–Ti(s)": [2.04, 2.16], "N2–Ti(s)": [2.21]}, "own_bonds_Å": {"C1–N2": 1.42, "N2–H3": 1.02, "N2–H4": 1.02}, "bader_charge_e": -1.28, "bader_charges_e": {"C1": -0.94, "N2": -1.11, "H3": 0.39, "H4": 0.38}, "work_function_eV": {"clean": 4.59, "with_it": 4.01}, "d_band_centre_of_the_bonded_atoms_when_clean_eV": 1.05, "largest_move_of_a_slab_atom_Å": 0.17, "wavenumbers_cm-1": "192 243 395 419 457 593 779 1107 1152 1565 3339 3425", "poses_and_their_eV_above_it_on_the_structures_mesh": [["C to 1 Si and 2 Ti; N to 1 Ti", 0.0], ["C to 1 Si and 2 Ti; N to 1 Ti", 0.08]], "structure_Å": "C1 0.00 0.00 0.77; N2 -1.07 -0.12 1.69; H3 -1.21 -1.05 2.09; H4 -1.19 0.61 2.40; Ti(s) 0.98 -0.97 -0.74; Ti(s) -1.83 0.28 -0.34; Si(s) 0.36 1.71 0.04"}, "run_times": ["a search for a fragment's poses with the learned potential PET-MAD (68 atoms): 160 s on 16 vCPUs (Intel Xeon).", "relaxations with a learned potential, and not DFT (68 atoms): 14 s on one shared H100.", "rev-vdW-DF2 relaxation of a slab, 4 runs (64 to 68 atoms): 51 to 118 s each on 16 vCPUs (AMD EPYC, Intel Xeon).", "rev-vdW-DF2 single point on a slab, with a search for lower electronic states, 3 runs (64 to 68 atoms): 60 to 472 s each on 16 vCPUs (AMD EPYC, Intel Xeon).", "r²SCAN+rVV10 single point on a slab, with a search for lower electronic states, 2 runs (64 to 68 atoms): 106 to 346 s each on 16 vCPUs (AMD EPYC, Intel Xeon).", "optB88-vdW single point on a slab, with a search for lower electronic states, 2 runs (64 to 68 atoms): 29 to 72 s each on 16 vCPUs (AMD EPYC, Intel Xeon).", "RPBE single point on a slab, with a search for lower electronic states, 2 runs (64 to 68 atoms): 24 to 32 s each on 16 vCPUs (AMD EPYC, Intel Xeon).", "rev-vdW-DF2 force constants of an adsorbate by finite differences in the DFT code (68 atoms): 441 s on 16 vCPUs (Intel Xeon)."]}